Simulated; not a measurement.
{"formula": "Ba3Sr2Sb3", "space_group": "P6_3/mcm", "property": "refractive index and optical absorption", "method": {"name": "r²SCAN+rVV10 by independent particles, moved to HSE06's gap, without excitons, local fields, phonons or spin–orbit coupling", "program": "dft", "known_error": "We have no test on magnets, and in our tests on 54 other crystals with direct gaps over 1.2 eV, it missed the refractive index measured below the gap by 3% on average."}, "notes": ["In a magnet one shift for all transitions is crude, and those within an ion's own shell, which colour many such crystals, are missing. If p, d or f levels of Sb form a band edge, spin–orbit coupling mixes them, which can shrink the spread between polarisations.", "The onsets share the error of HSE06's gap. We have no test on such magnets, and in our tests on 44 magnetic insulators of 3d metals HSE06 missed the measured gap by 0.7 eV on average.", "The remaining notes are on the crystal's structure and ground state.", "r²SCAN+rVV10 can choose the wrong magnetic order, or give one to a crystal that really has none."], "caution": "The crystal's structure or ground state is in some doubt; see the notes after the results.", "structure": {"cell": {"a": 9.865, "c": 7.526}, "sites": [["Ba", "6g", 0.2546, 0, 0.25], ["Sr", "4d", "1/3", "2/3", 0], ["Sb", "6g", 0.6062, 0, 0.25]], "relaxed_in": "r²SCAN+rVV10", "starting_structure": "a calculated one, made by putting other elements into a structure from the Materials Project or the Crystallography Open Database and relaxing it with the learned potential PET-OMat"}, "values": {"refractive_index_at_long_wavelengths": 3.22, "electronic_permittivity": 10.4, "refractive_index_at_589_nm": 3.91, "refractive_index_at_589_nm_by_polarisation": {"across c": 4.04, "along c": 3.65}, "birefringence_at_long_wavelengths": 0.053, "birefringence_at_589_nm": 0.39, "abbe_number": null, "onset_of_direct_absorption_at_1_per_μm_eV": 0.93, "onset_above_band_gap_eV": 0.46, "onset_of_direct_absorption_at_10_per_μm_eV": 1.8, "direct_absorption_at_589_nm_per_μm": 19, "efficiency_of_an_ideal_solar_cell_0.5_μm_thick_by_direct_absorption_percent": 11.3}, "ground_state": {"method": "r²SCAN+rVV10", "program": "dft", "energy_above_hull_meV_per_atom": 10, "magnetic_order": "ferromagnetic", "kind_of_order_is_decided_in_this_method": false}, "notes_on_the_results": {"notes": ["Every transition is moved up by 0.10 eV, which makes the least direct gap 0.53 eV, as in HSE06. The band gap in HSE06 is 0.48 eV, and without phonons nothing is absorbed between the two.", "The transition across r²SCAN+rVV10's least direct gap, at Γ, is allowed: its Kane energy 2|p|²/m is 1.27 eV, as a mean over polarisations (0.00 across c and 3.8 along c). That is summed over the 3 transitions within about 0.03 eV of the lowest.", "Direct absorption that is under 1 per μm, but can still matter in a thick piece, begins at the least direct gap of 0.53 eV.", "Some polarisation reaches 1 per μm at 0.60 eV, and at 0.96 eV all of them do, a spread of 0.37 eV. By axis, it is first reached at 0.96 eV across c and 0.60 eV along c.", "Up to 8 eV, the mean ε₂, smoothed by 0.1 eV, has a peak of 15 at 2.4 eV.", "Light of 589 nm lies above the direct gap, so the index there is the real part of a complex one, which we haven't tested and which can change fast with the wavelength. The mean index doesn't rise from 656 nm to 486, where it is 3.84 and 3.16, so it has no Abbe number.", "Sunlight (AM1.5G) offers 66.8 mA/cm² above the band gap of 0.48 eV, of which a film 500 nm thick on a mirror, with no reflection at its front, absorbs 55.8 by direct transitions. With only the radiative loss of a perfect absorber with that gap, a film's efficiency would be 11.3%.", "The remaining notes are on the crystal's structure and ground state.", "The magnetic order is undecided, since a rougher run with opposed spins, which are slight within the atomic spheres, ended near or below parallel spins and wasn't followed up.", "In r²SCAN+rVV10, a gap as narrow as this crystal's is often half the real one, or less."]}, "run_times": {"this_property": ["HSE06 single point with band energies (16 atoms, 3×3×3 k-mesh, bands at 5 k-points, spin-polarised): 93 s on 16 vCPUs (AMD EPYC).", "r²SCAN+rVV10 single point with independent-particle optics (16 atoms, 80 k-points, 252 bands, k·p interpolation between the k-points, spin-polarised): 90 s on 16 vCPUs (AMD EPYC).", "r²SCAN+rVV10 single point with independent-particle optics (16 atoms, 80 k-points, 1 k-point for the optics, 73 empty bands, spin-polarised): 47 s on 16 vCPUs (AMD EPYC).", "Together these used 61 vCPU-minutes."]}}